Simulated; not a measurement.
{"formula": "Na2SnO3", "space_group": "C2/c", "property": "infrared spectrum", "method": {"name": "r²SCAN, from the harmonic vibrations at Γ and the Born charges", "program": "dft", "known_error": "In our tests of r²SCAN on 200 measured infrared and Raman lines of 41 crystals, half of the frequencies were within 1.6% and nine in ten within 7%, soft ones worst, but no intensity was compared with a measurement."}, "notes": ["By symmetry, the optical modes are 15Ag + 18Bg, seen in Raman spectra alone; and 17Au + 19Bu, seen in infrared spectra alone.", "Only a few kinds of bond are examined in naming a mode's motion, so it may also stretch others.", "The lines are at their harmonic, transverse frequencies. Stability away from Γ wasn't calculated. Intensities are areas, averaged over directions and for a mole of the formula as it's written. A relative one has the largest as 100, and is null where symmetry forbids the line. Brackets give the direction of the field that is absorbed. Only the main shares of the kinetic energy are given.", "The values leave out spin–orbit coupling.", "The remaining notes are on the crystal's structure and ground state.", "The gap in r²SCAN is typically 20 to 30% too narrow, by our tests."], "structure": {"cell": {"a": 5.53, "b": 9.587, "c": 11.031, "beta": 99.8}, "sites": [["Na", "4c", 0.25, 0.25, 0], ["Na", "4e", 0, 0.5853, 0.25], ["Na", "8f", 0.2369, 0.4212, 0.4998], ["Sn", "4e", 0, 0.2511, 0.25], ["Sn", "4e", 0, 0.9184, 0.25], ["O", "8f", 0.0954, 0.0847, 0.1438], ["O", "8f", 0.1472, 0.4009, 0.1431], ["O", "8f", 0.1488, 0.2304, 0.6444]], "relaxed_in": "r²SCAN", "starting_structure": "a calculated one from the Materials Cloud three-dimensional crystals database, as copied in the data set Massive Atomic Diversity"}, "values": {"infrared_active_lines": 36, "strongest_line_cm-1": 363, "its_intensity_km_per_mol": 563, "total_intensity_km_per_mol": 2731, "highest_polar_longitudinal_frequency_cm-1": 605, "lines": [{"frequency_cm-1": 66, "symmetry": "Bg", "relative_intensity": null, "raman_active": true, "kinetic_energy": "Sn 71%, O 22%"}, {"frequency_cm-1": 67, "symmetry": "Ag", "relative_intensity": null, "raman_active": true, "kinetic_energy": "Sn 72%, O 22%"}, {"frequency_cm-1": 109, "symmetry": "Bu (⊥ b)", "relative_intensity": 0, "raman_active": false, "kinetic_energy": "Na 96%"}, {"frequency_cm-1": 114, "symmetry": "Au (∥ b)", "relative_intensity": 3, "raman_active": false, "kinetic_energy": "Na 91%"}, {"frequency_cm-1": 122, "symmetry": "Bg", "relative_intensity": null, "raman_active": true, "kinetic_energy": "Sn 77%, O 20%"}, {"frequency_cm-1": 137, "symmetry": "Bu (⊥ b)", "relative_intensity": 3, "raman_active": false, "kinetic_energy": "Na 55%, Sn 42%"}, {"frequency_cm-1": 139, "symmetry": "Au (∥ b)", "relative_intensity": 2, "raman_active": false, "kinetic_energy": "Na 90%"}, {"frequency_cm-1": 139, "symmetry": "Bg", "relative_intensity": null, "raman_active": true, "kinetic_energy": "Sn 58%, Na 39%"}, {"frequency_cm-1": 157, "symmetry": "Bu (⊥ b)", "relative_intensity": 0, "raman_active": false, "kinetic_energy": "Sn 49%, Na 47%"}, {"frequency_cm-1": 159, "symmetry": "Bu (⊥ b)", "relative_intensity": 7, "raman_active": false, "kinetic_energy": "Na 84%"}, {"frequency_cm-1": 170, "symmetry": "Ag", "relative_intensity": null, "raman_active": true, "kinetic_energy": "Na 100%"}, {"frequency_cm-1": 183, "symmetry": "Bg", "relative_intensity": null, "raman_active": true, "kinetic_energy": "Na 63%, Sn 35%"}, {"frequency_cm-1": 189, "symmetry": "Bg", "relative_intensity": null, "raman_active": true, "kinetic_energy": "Na 93%"}, {"frequency_cm-1": 194, "symmetry": "Au (∥ b)", "relative_intensity": 0, "raman_active": false, "kinetic_energy": "Na 89%"}, {"frequency_cm-1": 200, "symmetry": "Au (∥ b)", "relative_intensity": 0, "raman_active": false, "kinetic_energy": "Na 97%"}, {"frequency_cm-1": 206, "symmetry": "Bu (⊥ b)", "relative_intensity": 0, "raman_active": false, "kinetic_energy": "Na 74%, Sn 19%"}, {"frequency_cm-1": 214, "symmetry": "Bu (⊥ b)", "relative_intensity": 0, "raman_active": false, "kinetic_energy": "Na 88%"}, {"frequency_cm-1": 219, "symmetry": "Ag", "relative_intensity": null, "raman_active": true, "kinetic_energy": "Na 63%, Sn 27%"}, {"frequency_cm-1": 227, "symmetry": "Bg", "relative_intensity": null, "raman_active": true, "kinetic_energy": "Na 59%, Sn 33%"}, {"frequency_cm-1": 231, "symmetry": "Bu (⊥ b)", "relative_intensity": 3, "raman_active": false, "kinetic_energy": "Na 61%, Sn 25%"}, {"frequency_cm-1": 239, "symmetry": "Ag", "relative_intensity": null, "raman_active": true, "kinetic_energy": "Na 95%"}, {"frequency_cm-1": 243, "symmetry": "Au (∥ b)", "relative_intensity": 3, "raman_active": false, "kinetic_energy": "Na 70%, Sn 19%"}, {"frequency_cm-1": 244, "symmetry": "Bg", "relative_intensity": null, "raman_active": true, "kinetic_energy": "Na 90%"}, {"frequency_cm-1": 262, "symmetry": "Au (∥ b)", "relative_intensity": 0, "raman_active": false, "kinetic_energy": "Sn 60%, Na 32%"}, {"frequency_cm-1": 264, "symmetry": "Bu (⊥ b)", "relative_intensity": 8, "raman_active": false, "kinetic_energy": "Sn 58%, Na 34%"}, {"frequency_cm-1": 269, "symmetry": "Bg", "relative_intensity": null, "raman_active": true, "kinetic_energy": "Sn 63%, Na 32%"}, {"frequency_cm-1": 271, "symmetry": "Ag", "relative_intensity": null, "raman_active": true, "kinetic_energy": "Sn 64%, Na 29%"}, {"frequency_cm-1": 273, "symmetry": "Au (∥ b)", "relative_intensity": 0, "raman_active": false, "kinetic_energy": "Na 72%, Sn 17%"}, {"frequency_cm-1": 275, "symmetry": "Bg", "relative_intensity": null, "raman_active": true, "kinetic_energy": "Na 79%"}, {"frequency_cm-1": 276, "symmetry": "Bu (⊥ b)", "relative_intensity": 0, "raman_active": false, "kinetic_energy": "Na 84%"}, {"frequency_cm-1": 276, "symmetry": "Ag", "relative_intensity": null, "raman_active": true, "kinetic_energy": "Na 81%"}, {"frequency_cm-1": 282, "symmetry": "Au (∥ b)", "relative_intensity": 2, "raman_active": false, "kinetic_energy": "Na 77%, O 17%"}, {"frequency_cm-1": 290, "symmetry": "Bu (⊥ b)", "relative_intensity": 15, "raman_active": false, "kinetic_energy": "Na 65%, O 23%"}, {"frequency_cm-1": 322, "symmetry": "Ag", "relative_intensity": null, "raman_active": true, "kinetic_energy": "O 86%"}, {"frequency_cm-1": 323, "symmetry": "Bg", "relative_intensity": null, "raman_active": true, "kinetic_energy": "O 93%"}, {"frequency_cm-1": 329, "symmetry": "Au (∥ b)", "relative_intensity": 6, "raman_active": false, "kinetic_energy": "O 84%, Na 16%"}, {"frequency_cm-1": 332, "symmetry": "Bu (⊥ b)", "relative_intensity": 4, "raman_active": false, "kinetic_energy": "O 83%, Na 17%"}, {"frequency_cm-1": 344, "symmetry": "Bg", "relative_intensity": null, "raman_active": true, "kinetic_energy": "O 89%"}, {"frequency_cm-1": 351, "symmetry": "Bu (⊥ b)", "relative_intensity": 72, "raman_active": false, "kinetic_energy": "O 79%, Na 16%"}, {"frequency_cm-1": 354, "symmetry": "Bg", "relative_intensity": null, "raman_active": true, "kinetic_energy": "O 80%"}, {"frequency_cm-1": 356, "symmetry": "Ag", "relative_intensity": null, "raman_active": true, "kinetic_energy": "O 82%"}, {"frequency_cm-1": 363, "symmetry": "Au (∥ b)", "relative_intensity": 100, "raman_active": false, "kinetic_energy": "O 75%, Na 18%"}, {"frequency_cm-1": 370, "symmetry": "Bu (⊥ b)", "relative_intensity": 52, "raman_active": false, "kinetic_energy": "O 67%, Na 29%"}, {"frequency_cm-1": 380, "symmetry": "Ag", "relative_intensity": null, "raman_active": true, "kinetic_energy": "O 98%"}, {"frequency_cm-1": 400, "symmetry": "Au (∥ b)", "relative_intensity": 27, "raman_active": false, "kinetic_energy": "O 81%"}, {"frequency_cm-1": 403, "symmetry": "Bu (⊥ b)", "relative_intensity": 0, "raman_active": false, "kinetic_energy": "O 99%", "motion": "stretches Sn–O"}, {"frequency_cm-1": 405, "symmetry": "Ag", "relative_intensity": null, "raman_active": true, "kinetic_energy": "O 99%", "motion": "stretches Sn–O"}, {"frequency_cm-1": 408, "symmetry": "Bg", "relative_intensity": null, "raman_active": true, "kinetic_energy": "O 99%", "motion": "stretches Sn–O"}, {"frequency_cm-1": 408, "symmetry": "Au (∥ b)", "relative_intensity": 4, "raman_active": false, "kinetic_energy": "O 98%", "motion": "stretches Sn–O"}, {"frequency_cm-1": 412, "symmetry": "Bu (⊥ b)", "relative_intensity": 33, "raman_active": false, "kinetic_energy": "O 90%", "motion": "stretches Sn–O"}, {"frequency_cm-1": 412, "symmetry": "Bg", "relative_intensity": null, "raman_active": true, "kinetic_energy": "O 90%", "motion": "stretches Sn–O"}, {"frequency_cm-1": 412, "symmetry": "Ag", "relative_intensity": null, "raman_active": true, "kinetic_energy": "O 91%", "motion": "stretches Sn–O"}, {"frequency_cm-1": 415, "symmetry": "Au (∥ b)", "relative_intensity": 12, "raman_active": false, "kinetic_energy": "O 90%", "motion": "stretches Sn–O"}, {"frequency_cm-1": 466, "symmetry": "Bg", "relative_intensity": null, "raman_active": true, "kinetic_energy": "O 97%", "motion": "stretches Sn–O"}, {"frequency_cm-1": 467, "symmetry": "Bu (⊥ b)", "relative_intensity": 62, "raman_active": false, "kinetic_energy": "O 75%, Sn 21%", "motion": "stretches Sn–O"}, {"frequency_cm-1": 467, "symmetry": "Au (∥ b)", "relative_intensity": 22, "raman_active": false, "kinetic_energy": "O 97%", "motion": "stretches Sn–O"}, {"frequency_cm-1": 470, "symmetry": "Bu (⊥ b)", "relative_intensity": 38, "raman_active": false, "kinetic_energy": "O 90%", "motion": "stretches Sn–O"}, {"frequency_cm-1": 472, "symmetry": "Ag", "relative_intensity": null, "raman_active": true, "kinetic_energy": "O 98%", "motion": "stretches Sn–O"}, {"frequency_cm-1": 500, "symmetry": "Bu (⊥ b)", "relative_intensity": 0, "raman_active": false, "kinetic_energy": "O 97%", "motion": "stretches Sn–O"}, {"frequency_cm-1": 501, "symmetry": "Bg", "relative_intensity": null, "raman_active": true, "kinetic_energy": "O 97%", "motion": "stretches Sn–O"}, {"frequency_cm-1": 532, "symmetry": "Ag", "relative_intensity": null, "raman_active": true, "kinetic_energy": "O 97%", "motion": "stretches Sn–O"}, {"frequency_cm-1": 532, "symmetry": "Bu (⊥ b)", "relative_intensity": 0, "raman_active": false, "kinetic_energy": "O 97%", "motion": "stretches Sn–O"}, {"frequency_cm-1": 532, "symmetry": "Au (∥ b)", "relative_intensity": 0, "raman_active": false, "kinetic_energy": "O 97%", "motion": "stretches Sn–O"}, {"frequency_cm-1": 533, "symmetry": "Bg", "relative_intensity": null, "raman_active": true, "kinetic_energy": "O 97%", "motion": "stretches Sn–O"}, {"frequency_cm-1": 557, "symmetry": "Ag", "relative_intensity": null, "raman_active": true, "kinetic_energy": "O 100%", "motion": "stretches Sn–O"}, {"frequency_cm-1": 566, "symmetry": "Au (∥ b)", "relative_intensity": 0, "raman_active": false, "kinetic_energy": "O 95%", "motion": "stretches Sn–O"}, {"frequency_cm-1": 566, "symmetry": "Au (∥ b)", "relative_intensity": 0, "raman_active": false, "kinetic_energy": "O 100%", "motion": "stretches Sn–O"}, {"frequency_cm-1": 567, "symmetry": "Ag", "relative_intensity": null, "raman_active": true, "kinetic_energy": "O 100%", "motion": "stretches Sn–O"}, {"frequency_cm-1": 589, "symmetry": "Bg", "relative_intensity": null, "raman_active": true, "kinetic_energy": "O 78%, Sn 20%", "motion": "stretches Sn–O"}]}, "ground_state": {"method": "r²SCAN", "program": "dft", "energy_above_hull_meV_per_atom": 0, "magnetic_order": "none"}, "notes_on_the_results": {"notes": ["The Born charges, as means over directions and each element's atoms, are 1.06 for Na, 3.61 for Sn and −1.91 for O. A line's dipole needn't follow from the mean Born charges, since their principal values run from 0.65 to 1.33 for Na, from 2.57 to 4.14 for Sn and from −2.50 to −1.40 for O."]}, "run_times": {"this_property": ["r²SCAN DFPT Γ-point phonons, permittivity and Born charges with their ground state (24 atoms, 32 k-points, further k-points of its own for the field's response): 52 s on 16 vCPUs (AMD EPYC)."]}}